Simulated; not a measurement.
{"series": "C between two crystals of Co(0001)", "what_changes": "its amount", "about": "These values are gathered from the members' own records, and the series may have further members that aren't given here. A pair of members is compared in the methods that have both. The methods disagree on it if two put it in opposite orders, each by more than any stated margin, and it's otherwise too close to tell if one is within that margin. Signs are counted likewise. A percentage is null where the mean size is within the margin. Agreement between methods doesn't show that they're right.", "quantities": [{"quantity": "the specific resistance at 300 K, in fΩ m²", "methods_and_checks": ["Landauer transmission at zero bias between perfect leads, by plane-wave DFT, with every method on one structure. The value is 1/G − (1/G₁ + 1/G₂)/2, where G₁ and G₂ are the ballistic conductances of the two leads alone. In a magnet each spin's resistance is found alone, and the two are combined in parallel. A join with foreign atoms is in the lowest form that was found with the conductors' faces free to rearrange, and not as a process would leave it. Leads of one conductor are aligned or twinned, so their clean join has no ordinary grain boundary and little or no resistance, whereas two conductors' has its own. Its values can differ twofold between nearly tied forms, or between repeats. This method missed its lab check. On sharp joins of 27 pairs of elemental metals, the main method differed from the resistances measured in cold, mostly sputtered multilayers by a factor of 1.8 on average, with 16 too high, and several off by over threefold. A magnet counted by a quarter of the sum of its two spins' resistances. Without the 4 pairs that mix most in those samples the mean factor was 1.6. Where two pairs' measurements differ by over 75%, it ordered them rightly 83% of the time. Through a layer of h-BN it was many orders of magnitude under the one measurement, whose transferred sheet may not have been in clean contact. We found no usable measurement for a conducting liner, a residue or a compound's join."], "members": [{"member": "about 3 C atoms per nm²"}, {"member": "about 7.5 C atoms per nm²"}, {"member": "about 12 C atoms per nm²"}]}, {"quantity": "the least work of separation that was found, with the foreign atoms free to take either face, in J/m²", "methods_and_checks": ["Plane-wave DFT, at 0 K, with the other methods as single points. A join with foreign atoms is in the lowest form that was found with the conductors' faces free to rearrange, and not as a process would leave it. Leads of one conductor are aligned or twinned, so their clean join has no ordinary grain boundary and little or no resistance, whereas two conductors' has its own. Its values can differ twofold between nearly tied forms, or between repeats. The work of separation is the least that was found for a cut at the join, with the foreign atoms free to take any place on either face, so a fast crack may need more. The leads' atoms only relax after each such move, though that can rebuild a face. None comes from or goes to the bulk on parting, so the faces keep any vacancies of the join. Works of adhesion missed our lab check, on 12 similar pairs, nearly all with Cu. Clean cells at 0 K differed from the measurements, most of which were made hot, by 99% of their size on average (10 too high)."], "members": [{"member": "about 3 C atoms per nm²"}, {"member": "about 7.5 C atoms per nm²"}, {"member": "about 12 C atoms per nm²"}]}]}